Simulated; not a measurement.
{"property": "core-level binding energies and their shifts (XPS)", "molecule": "cod", "molecule_name": "1,5-cyclooctadiene", "structure_from": "One conformer of a single free molecule, which r²SCAN+rVV10 in our DFT code relaxed from the learned potential OrbMol's. Some such vapours are largely dimers, and some of these compounds may never have been made.", "definition": "A binding energy is the energy that takes one electron out of that atom's core shell, with the other electrons relaxed and the nuclei held, as in the main line of an X-ray photoelectron spectrum (XPS). It counts from the vacuum level. A shift is this line less the other, so that a positive one is a higher binding energy. Its initial-state part is the change in the depth of the shell's Kohn–Sham level without a hole, and its final-state part is the rest, which is negative where the hole is better screened. Satellites, multiplets and vibrations are left out.", "method": "Plane-wave PAW DFT in VASP 6.6.1, in r²SCAN, HSE06, RPBE and PBEsol, all on that one structure, with a cutoff of 450 eV, real-space projectors, Gaussian smearing of 0.05 eV and a cube 16 Å wide, with the Coulomb kernel cut off. The PAW files are C and H. Each energy is the difference of two self-consistent total energies, with and without the hole (ΔSCF). The hole is spherical and has no spin, and the rest of the core is frozen. The runs have no spin. The electron leaves the molecule. With a hole the bands' fillings are held, with few or no empty bands, so VASP's warnings of too few bands and of their order are expected. The energy is minimised until a step gains under 3 meV, or for at most 40 steps (twice, if those still gain over 30), in PBEsol from the ground state's orbitals, and then in each other functional from the last one's. That aims at the state which grows out of the ground state, though where the hole pulls an empty level down, electrons can drift into it. Charges are Bader's, from critic2, and count the hole's own. They're only a rough guide to a shift, since a hole makes its atom's basin swell, and the border between two atoms of one element moves easily.", "scale": "The calculation gives only differences, so each functional is made to match one measured line of each element, which no shift depends on: C 1s at 290.84 eV in CH4 gas (as given by Wang and Chong, 2025).", "known_errors": "Our lab check was on free molecules. r²SCAN missed 90 measured shifts between two gases or two atoms of one by 0.14 eV on average, or 7% of their mean size (HSE06 by 0.16 eV, RPBE by 0.21 eV and PBEsol by 0.17 eV), and by 0.8 at most, and had the right sign in 86 of the 86 of 0.2 eV or more. That met our own marks. On the molecules by which we chose the PAW files, r²SCAN's shifts differed on average from those of all-electron PySCF, whose whole core relaxes, by 0.05 eV for C (1%; 10 molecules; 0.03 eV in the final-state part alone). A line also depends on its structure: bonds 0.02 Å shorter moved one molecule's Hf 4f by 0.22 eV.", "lines": [{"line": "C 1s", "atom": "C1", "which_is": "C bonded to H and 2 C", "atoms_like_it_with_itself": 4, "bond_lengths_ang": {"H": [1.09], "C": [1.33, 1.5]}, "binding_energy_eV": {"r²SCAN": 289.93, "HSE06": 289.99, "RPBE": 289.87, "PBEsol": 290.04}, "shifts": [{"from": "free CH4's C bonded to 4 H", "eV": {"r²SCAN": -0.91, "HSE06": -0.85, "RPBE": -0.97, "PBEsol": -0.8}, "initial-state_part_in_r²SCAN_eV": 0.38, "final-state_part_in_r²SCAN_eV": -1.29}], "in_r²SCAN": {"bader_charge_without_and_with_the_hole_e": [-0.07, -1.2], "range_of_the_like_atoms'_initial-state_shifts_from_this_one_eV": [0.0, 0.06]}}, {"line": "C 1s", "atom": "C2", "which_is": "C bonded to 2 H and 2 C", "atoms_like_it_with_itself": 4, "bond_lengths_ang": {"H": [1.09, 1.09], "C": [1.5, 1.54]}, "binding_energy_eV": {"r²SCAN": 290.46, "HSE06": 290.5, "RPBE": 290.41, "PBEsol": 290.52}, "shifts": [{"from": "free CH4's C bonded to 4 H", "eV": {"r²SCAN": -0.38, "HSE06": -0.34, "RPBE": -0.43, "PBEsol": -0.32}, "initial-state_part_in_r²SCAN_eV": 0.55, "final-state_part_in_r²SCAN_eV": -0.93}], "in_r²SCAN": {"bader_charge_without_and_with_the_hole_e": [0.07, -1.08], "range_of_the_like_atoms'_initial-state_shifts_from_this_one_eV": [0.0, 0.12]}}], "agreement_of_the_functionals": {"shifts_whose_sign_they_agree_on": 2, "shifts_whose_sign_they_disagree_on": 0, "their_mean_span": "0.14 eV, or 22% of the shifts' mean size"}, "structure": {"about": "In Å. The atoms with lines are numbered.", "atoms": ["C1 0.00 0.00 0.00", "C2 -0.74 -0.96 -0.90", "C 1.30 0.07 0.27", "C -1.06 -2.29 -0.22", "C 0.09 -3.14 0.24", "C 1.39 -3.06 -0.05", "C 2.11 -2.08 -0.94", "C 2.44 -0.76 -0.24", "H 1.61 0.84 0.96", "H -0.63 0.71 0.52", "H -1.69 -0.49 -1.18", "H -0.21 -1.13 -1.83", "H -1.69 -2.89 -0.89", "H -1.69 -2.10 0.66", "H -0.20 -3.93 0.93", "H 2.03 -3.79 0.44", "H 1.55 -1.89 -1.86", "H 3.05 -2.54 -1.26", "H 3.10 -0.98 0.61", "H 3.06 -0.15 -0.91"]}, "run_times": ["the ground state of a molecule in VASP, in PBEsol and then RPBE and then r²SCAN and then HSE06 (20 atoms): 153 s on 16 vCPUs (Intel Xeon).", "a core hole of a molecule in VASP, in PBEsol and then RPBE and then r²SCAN and then HSE06, 2 runs (20 atoms): 167 to 176 s each on 16 vCPUs (AMD EPYC)."]}